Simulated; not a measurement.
{"formula": "TbCrTeO6", "space_group": "P-31c", "property": "magnetic ground state among collinear orders", "method": {"name": "r²SCAN+U (U = 1 eV on Cr)", "program": "our DFT code", "known_error": "On oxides and halides with a U in our tests, it told rightly whether a magnet has a net moment or is an antiferromagnet in 158 of 184, missed measured ordered moments by 0.3 μB on average, and gave an order to 10 of 11 that really have none. Its competing phases and elements may have used one too. Put on one zero, their energies agreed within 0.13 meV per atom in nine of ten, but about one magnetic run in fifty ended in another state."}, "notes": ["The moments are spins alone, and a site's is that within a sphere whose radius is about 0.4 of its atom's shortest bond.", "The values with spin–orbit coupling rest on a further run, with no atom moved and the spins started along c. All the others leave it out. That run, and the one without it on the same k-points, are VASP's in r²SCAN+U, since our DFT code can't add it with our PAW files that hold 4f electrons in the core. VASP's hold them there too.", "Tb is calculated as trivalent, with its 4f electrons held in the core, so their moment and levels are left out. Its PAW file is pslibrary's, regenerated with an added f projector that was set by agreement with VASP.", "Tb's filled 4f level can really lie above the anions' bands, and narrow the gap greatly.", "In our tests on oxides, the gap in r²SCAN with a U missed measured ones by 0.5 eV on average, and was about as often too wide as too narrow.", "The ground state's values with spin–orbit coupling are our DFT code's without it, plus the changes that VASP finds in r²SCAN+U, since our DFT code can't add it with our PAW files that hold 4f electrons in the core.", "The nearest spins form triangles, whose three spins can't all be opposed. So a non-collinear order, which this search leaves out, may be lower."], "caution": "Some of these results are doubtful; see the notes after them.", "structure": {"cell": {"a": 5.125, "c": 9.782}, "sites": [["Tb", "2b", 0, 0, 0], ["Cr", "2c", "1/3", "2/3", 0.25], ["Te", "2d", "2/3", "1/3", 0.25], ["O", "12i", 0.009, 0.3665, 0.6407]], "relaxed_in": "r²SCAN+U (U = 1 eV on Cr)", "starting_structure": "a calculated one from the Materials Project"}, "values": {"magnetic_order_without_4f_moments": "antiferromagnetic", "kind_of_order_is_decided_in_this_method": true, "net_moment_without_4f_moments_μB_per_formula_unit": 0.0, "site_moments_without_4f_moments_μB": {"Cr": [2.43, -2.43]}, "with_spin_orbit": {"sizes_of_spin_moments_without_4f_moments_μB": {"Cr": 2.42}}, "without_it_on_the_same_k_points": {"sizes_of_spin_moments_without_4f_moments_μB": {"Cr": 2.43}}, "list_of_orders": [{"order": "the ground state's order (spins opposed in 2/3 of the Cr–Cr pairs at 5.13 Å and 1/3 at 5.72 Å)", "energy_meV_per_magnetic_atom": -5.3}, {"order": "spins opposed in 2/3 of the Cr–Cr pairs at 5.13 Å and half at 5.72 Å", "energy_meV_per_magnetic_atom": -5.3}, {"order": "spins opposed in 2/3 of the Cr–Cr pairs at 5.13 Å and 2/3 at 5.72 Å", "energy_meV_per_magnetic_atom": -5.2}, {"order": "parallel spins", "energy_meV_per_magnetic_atom": 0}]}, "ground_state": {"method": "r²SCAN+U", "program": "our DFT code", "energy_above_hull_meV_per_atom": 0}, "notes_on_the_results": {"notes": ["By their coarse meshes of k-points, the list's energies can be several meV off.", "Learned potentials relaxed some other structures of this formula and put them higher, and DFT didn't calculate them, so one may still be lower.", "Spins are opposed in 2/3 of the Cr–Cr pairs at 5.13 Å and in 1/3 at 5.72 Å. The spins form (100) layers 1.5 to 3.0 Å apart, two up and two down.", "This is the lowest state found from seven collinear starts. The list's distances and energies, per Cr, are from rougher runs with fewer k-points, on the structure relaxed from parallel spins. With the full k-points, and relaxed only where that promised a gain, this state lies 5.3 meV per Cr below parallel spins. Relaxing this order promised next to no gain, so its structure is the one to which the parallel start relaxed. The list leaves out further states, from +0.1 up."]}}